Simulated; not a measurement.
{"reaction": "Fe(C6H6)(chd) → Fe(chd) + C6H6", "what": "Loss of C6H6 from (benzene)(1,3-cyclohexadiene)iron as a neutral molecule, in the gas", "ligands": {"C6H6": "benzene", "chd": "1,3-cyclohexadiene"}, "about": "Each species is calculated as one uncharged molecule in vacuum, in its lowest form found, whatever its form in a real solid, liquid or vapour. Molecules are chosen to fill series, and some have never been made.", "series": ["Loss of C6H6 from Fe(C6H6)Z (Z neutral) as a neutral molecule, in the gas"], "method": {"program": "The DFT code, in Gaussian basis sets, with all electrons and scalar relativity (X2C).", "structures": "Shapes, conformers and spins were searched with the learned potential OrbMol-v2. The lowest few of each spin were then relaxed in PBE0-D3(BJ), which also gave the harmonic vibrations. That used x2c-TZVPPall on C and H, and the energies' basis on other atoms.", "energies": "Single points on those structures, each with a search for lower electronic states, in x2c-TZVPPall (quadruple zeta from K on) with added diffuse functions, and with no counterpoise correction. Open shells are unrestricted, and so is a singlet where that lowers it. Each species has the spin that is lowest in ωB97M-V, which is the main method. ωB97M(2) is a double hybrid. Its second-order term can fail badly for a partly filled d shell, above all in the first row.", "CCSD(T)": "On restricted Hartree–Fock orbitals, in x2c-TZVPPall, plus MP2's change on going to x2c-QZVPPall with added diffuse functions. Hf to Hg instead have cc-pwCVTZ-PP and cc-pwCVQZ-PP, with core potentials. The valence is correlated, with any shells just under it, and the rest is frozen. It isn't extrapolated to a complete basis. Where CCSD(T)'s reference wasn't Hartree–Fock's lowest determinant, both runs of MP2 kept that reference, by maximum overlap. ", "thermal_terms": "An ideal gas at 1 bar, of rigid rotors with PBE0-D3(BJ)'s unscaled harmonic vibrations. The entropy of modes under about 100 cm⁻¹ is damped by Grimme's formula. Only one conformer counts, so entropies and free energies of floppy molecules are rough. All the methods share these terms, and the spin–orbit shift.", "charges_and_bond_orders": "Intrinsic charges and spin populations come from the DFT code's own form of intrinsic atomic orbitals, and bond orders are Wiberg–Mayer indices in similar orbitals.", "spin_orbit_coupling": "Only degenerate radicals' first-order lowering is counted, from their PBE0 orbitals, or for a free atom from the DFT code's built-in PBE atom."}, "check_against_measurements": "This reaction counts as unchecked, as the check had too few cases like it. On 25 measured binding enthalpies of neutral ligands (mostly CO on transition metals, and amines and ethers on group 13), ωB97M-V is off by a mean of 13 kJ/mol (12%), and misses the marks that were set beforehand.", "check_of_the_search": "Of 139 random reactions that were searched again, with 2.5 times the effort and other random starts, 0 of 263 species and 2 of 32 saddles came out over 4 kJ/mol lower. The largest fall in a barrier was 41 kJ/mol (13%). The reaction enthalpies moved by a mean of 0.1 kJ/mol (0.04%). That leaves out 1 whose repeat hadn't ended.", "doubts": ["Some of these results are doubtful; see the notes after them."], "products_less_reactants": {"enthalpy_at_298_K_kJ_per_mol": {"ωB97M-V": 208.3, "PBE0-D3(BJ)": 179.5, "r²SCAN-D4": 261.9, "ωB97M(2)": 502.7, "CCSD(T)": 314.4}, "agreement": "The 5 values agree on its sign. They span 323 kJ/mol, or 155% of ωB97M-V's.", "its_parts_kJ_per_mol": {"ωB97M-V electronic energy": 217.3, "spin–orbit shift": 0.0, "PBE0-D3(BJ) zero-point energy": -12.6, "heating to 298 K": 3.6}, "PBE0-D3(BJ)_entropy_at_298_K_J_per_mol_K": 205, "ωB97M-V_Gibbs_energy_at_1_bar_kJ_per_mol": {"298 K": 147, "500 K": 105, "700 K": 64}, "D3(BJ)_dispersion's_part_of_PBE0's_value_kJ_per_mol": 20.3}, "the_broken_bond_in_PBE0-D3(BJ)": {"ligand": "C6H6", "binds": "by 6 of its 6 possible donor atoms", "distances_Å": {"Fe–C": [2.048, 2.052, 2.052, 2.062, 2.077, 2.078]}, "sum_of_those_bonds'_orders": 1.82, "ligand's_intrinsic_charge_e": -0.24, "ligand's_Bader_charge_e": -0.26, "electronic_energy_to_part_the_unrelaxed_fragments_kJ_per_mol": 237, "their_relaxation_afterwards_kJ_per_mol": {"the rest": -37, "the ligand": -11}}, "ceilings_on_the_rate": {"method": "A rough ceiling, as no path was searched: the equilibrium constant, times the rate at which the two products would rejoin if every collision of hard spheres 5 Å across did so, and at most kT/h. A barrier to rejoining, a change of spin or the need to line up makes the real rate lower, perhaps by powers of ten. It's the forward rate alone, in the high-pressure limit, so a small molecule at a reactor's pressure can be far slower, and a surface far faster. The rates aren't checked against measurements, and an error of 10 kJ/mol changes one 8-fold at 300 °C. The methods share their entropies, whose error can be tenfold too, and isn't in the spread.", "200 °C": {"log10_of_the_rate_per_s": {"ωB97M-V": -2.5, "PBE0-D3(BJ)": 0.7, "r²SCAN-D4": -8.4, "ωB97M(2)": -35.0, "CCSD(T)": -14.2}, "spread_across_methods_in_powers_of_ten": 35.7, "in_ωB97M-V": {"set_by": "the products' parting", "ΔH_kJ_per_mol": 207, "log10_of_the_prefactor_of_exp(−ΔH/RT)_per_s": 20.4}}, "300 °C": {"log10_of_the_rate_per_s": {"ωB97M-V": 1.5, "PBE0-D3(BJ)": 4.1, "r²SCAN-D4": -3.4, "ωB97M(2)": -25.3, "CCSD(T)": -8.2}, "spread_across_methods_in_powers_of_ten": 29.5, "in_ωB97M-V": {"set_by": "the products' parting", "ΔH_kJ_per_mol": 206, "log10_of_the_prefactor_of_exp(−ΔH/RT)_per_s": 20.3}}, "400 °C": {"log10_of_the_rate_per_s": {"ωB97M-V": 4.3, "PBE0-D3(BJ)": 6.5, "r²SCAN-D4": 0.1, "ωB97M(2)": -18.6, "CCSD(T)": -3.9}, "spread_across_methods_in_powers_of_ten": 25.1, "in_ωB97M-V": {"set_by": "the products' parting", "ΔH_kJ_per_mol": 205, "log10_of_the_prefactor_of_exp(−ΔH/RT)_per_s": 20.2}}}, "species": [{"species": "Fe(C6H6)(chd)", "name": "(benzene)(1,3-cyclohexadiene)iron", "formula": "C12H14Fe", "spin": "singlet", "spins_tried": ["singlet", "triplet"], "starts_relaxed": {"by the learned potential": 38, "by DFT, until clearly higher": 2}, "in_PBE0-D3(BJ)": {"bonds_to_the_centre": [{"ligand": "C6H6", "count": 1, "binds": "by 6 of its 6 possible donor atoms", "distances_Å": {"Fe–C": [2.048, 2.052, 2.052, 2.062, 2.077, 2.078]}, "sum_of_those_bonds'_orders": 1.82, "ligand's_intrinsic_charge_e": -0.24}, {"ligand": "chd", "count": 1, "binds": "by 4 of its 4 possible donor atoms", "distances_Å": {"Fe–C": [1.986, 1.986, 2.039, 2.039]}, "sum_of_those_bonds'_orders": 1.93, "ligand's_intrinsic_charge_e": -0.49}], "angles_degrees": {"C6H6–Fe–chd": [175]}, "centre's_charge_e": {"intrinsic": 0.73, "Bader": 0.74}, "dipole_moment_D": 1.71, "highest_filled_level_eV": -5.31, "orbital_gap_eV": 5.04, "zero_point_energy_kJ_per_mol": 599.8, "entropy_at_298_K_J_per_mol_K": 417, "strongest_harmonic_infrared_bands_[cm⁻¹,km/mol]": [[467, 34], [521, 46], [3016, 152], [3075, 44], [3129, 58]], "atoms_Å": "Fe 0.000 0.000 0.000; C -1.216 -1.623 -0.310; C -1.696 -0.897 0.795; C -0.810 -0.520 1.823; C 0.535 -0.935 1.776; C 1.006 -1.660 0.667; C 0.138 -2.006 -0.390; H -1.873 -1.810 -1.149; H -2.714 -0.533 0.797; H -1.155 0.110 2.633; H 1.232 -0.599 2.533; H 2.063 -1.872 0.580; H 0.516 -2.509 -1.268; C 1.777 0.987 -2.121; C 0.376 1.012 -2.733; C -0.663 1.016 -1.638; C -0.524 1.850 -0.498; C 0.774 1.828 0.069; C 1.681 0.976 -0.615; H 2.323 0.099 -2.451; H 2.368 1.848 -2.458; H 0.220 0.138 -3.371; H 0.247 1.888 -3.383; H -1.681 0.832 -1.973; H -1.353 2.350 -0.010; H 0.994 2.309 1.015; H 2.613 0.760 -0.098"}}, {"species": "Fe(chd)", "name": "(1,3-cyclohexadiene)iron", "formula": "C6H8Fe", "spin": "quintet", "⟨S²⟩_in_ωB97M-V": 6.136, "spins_tried": ["singlet", "triplet", "quintet"], "electronic_energies_of_other_low_spins_over_this_one_kJ_per_mol": {"broken-symmetry triplet (a mixture of spins, with ⟨S²⟩ = 2.37 in ωB97M-V)": {"ωB97M-V": 16.4, "PBE0-D3(BJ)": 42.4, "r²SCAN-D4": 33.9, "ωB97M(2)": -0.6}}, "starts_relaxed": {"by the learned potential": 90, "by DFT, until clearly higher": 3}, "in_PBE0-D3(BJ)": {"bonds_to_the_centre": [{"ligand": "chd", "count": 1, "binds": "by 4 of its 4 possible donor atoms", "distances_Å": {"Fe–C": [2.149, 2.149, 2.164, 2.167]}, "sum_of_those_bonds'_orders": 1.43, "ligand's_intrinsic_charge_e": -0.67}], "centre's_charge_e": {"intrinsic": 0.67, "Bader": 0.53}, "centre's_intrinsic_spin_population": 4.08, "dipole_moment_D": 0.78, "highest_filled_level_eV": -4.6, "orbital_gap_eV": 2.76, "zero_point_energy_kJ_per_mol": 322.2, "entropy_at_298_K_J_per_mol_K": 354, "strongest_harmonic_infrared_bands_[cm⁻¹,km/mol]": [[361, 53], [1205, 66], [1288, 54], [1464, 70], [3021, 118]], "atoms_Å": "Fe 0.000 0.000 0.000; C -2.315 0.788 -1.428; C -2.816 0.168 -0.101; C -1.897 -0.913 0.430; C -1.201 -1.740 -0.472; C -0.730 -1.159 -1.676; C -0.996 0.208 -1.893; H -2.229 1.872 -1.335; H -3.061 0.609 -2.212; H -3.808 -0.271 -0.260; H -2.947 0.942 0.658; H -2.139 -1.313 1.408; H -0.855 -2.722 -0.170; H -0.022 -1.693 -2.298; H -0.530 0.690 -2.744"}}, {"species": "C6H6", "name": "benzene", "formula": "C6H6", "smiles": "c1ccccc1", "spin": "singlet"}], "notes_on_the_results": {"doubts": ["ωB97M-V's reaction energy is 106 kJ/mol below CCSD(T)'s 323 (both electronic), so the main value is unsure.", "The reaction energy by ωB97M(2) lies 241 kJ/mol outside the range of ωB97M-V, PBE0-D3(BJ) and r²SCAN-D4. Either side may be wrong, as where one determinant describes a species badly.", "CCSD(T) is unsure for Fe(C6H6)(chd), whose T1 diagnostic is 0.055.", "The DFT code warned of Fe(C6H6)(chd) in CCSD(T) (failed full ci check), so that method's value is less sure.", "CCSD(T) is unsure for Fe(chd), whose T1 diagnostic is 0.069.", "The DFT code warned of Fe(chd) in CCSD(T) (reference not lowest), so that method's value is less sure."]}, "run_times": ["search over shapes, conformers and spins, with the learned potential OrbMol-v2, 3 runs (12 to 27 atoms): 19 to 144 s each on 4 vCPUs (AMD EPYC, Intel Xeon).", "PBE0-D3(BJ) relaxations and vibrations, in the DFT code (27 atoms): 793 s on 16 vCPUs (AMD EPYC).", "single points in four functionals, with PBE0's charges and bond orders, in the DFT code (27 atoms): 1,028 s on 16 vCPUs (AMD EPYC).", "PBE0-D3(BJ) relaxations and vibrations, in the DFT code (15 atoms): 850 s on 8 vCPUs (AMD EPYC).", "single points in four functionals, with PBE0's charges and bond orders, in the DFT code, 2 runs (15 atoms): 347 to 605 s each on 8 vCPUs (AMD EPYC).", "PBE0-D3(BJ) relaxations and vibrations, in the DFT code (12 atoms): 37 s on 4 vCPUs (AMD EPYC).", "single points in four functionals, with PBE0's charges and bond orders, in the DFT code (12 atoms): 59 s on 4 vCPUs (AMD EPYC).", "CCSD(T) in a triple-zeta basis, and MP2 in a quadruple-zeta one, in the DFT code (27 atoms): 76 s on one H200.", "CCSD(T) in a triple-zeta basis, and MP2 in a quadruple-zeta one, in the DFT code, in which at least one calculation stopped for want of memory, 2 runs (15 atoms): 644 to 1,455 s each on 16 vCPUs (AMD EPYC, Intel Xeon).", "CCSD(T) in a triple-zeta basis, and MP2 in a quadruple-zeta one, in the DFT code, 2 runs (15 atoms): 2,366 to 3,136 s each on 32 vCPUs (AMD EPYC, Intel Xeon).", "CCSD(T) in a triple-zeta basis, and MP2 in a quadruple-zeta one, in the DFT code (12 atoms): 21 s on 16 vCPUs (AMD EPYC).", "PBE0-D3(BJ) single points of the two unrelaxed fragments, in the DFT code (15 atoms): 23 s on 8 vCPUs (AMD EPYC)."]}